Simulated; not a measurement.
{"formula": "ZrMoN", "space_group": "P4/nmm", "property": "electron–phonon coupling and superconductivity", "method": {"name": "Harmonic phonons and their coupling to the electrons by linear response in r²SCAN, without spin–orbit coupling, and then the isotropic Eliashberg equations, with an assumed μ* of 0.13, the conventional value (arXiv:cond-mat/9604124), which we take at the phonons' root mean square energy", "program": "dft", "known_error": "In our tests on 39 superconductors it gave 0.3 to 5.5 times the measured transition temperature, and typically 1.3 times, on 20 its λ was typically 1.5 times the value inferred from experiment, and a few metals that hardly superconduct, or don't, got transitions of up to 12 K."}, "notes": ["The mesh of phonons stands for a supercell 12 Å wide. The electrons' smearing of 0.4 eV, with which the phonons were calculated, can hide a weak charge-density wave. For the sums over the Fermi surface, the phonons and their coupling were interpolated onto a much denser mesh.", "Our own script gets the gap at 0 K, which is Δ and not 2Δ, from the isotropic transition by Mitrović's fit, the coherence length from that gap, and the penetration depth from λ and the plasma energy, as means over directions for a crystal without defects."], "values": {"electron_phonon_coupling_lambda": 0.47, "lambda_by_the_element_that_moves": {"Zr": 0.18, "Mo": 0.19, "N": 0.1}, "three_lowest_branches_share_of_lambda_percent": 27, "most_strongly_coupled_share_of_the_zone_that_gives_half_of_lambda_percent": 41, "superconducting_temperature_K": 1.6, "superconducting_temperature_at_other_mu_star_K": {"0.10": 2.9, "0.16": 0.75}, "superconducting_temperature_anisotropic_K": 1.9, "superconducting_temperature_by_mcmillans_formula_K": 1.8, "superconducting_temperature_by_allen_and_dynes_formula_K": 1.8, "superconducting_gap_meV": 0.24, "gap_spread_percent": 75, "london_penetration_depth_nm": 48, "coherence_length_nm": 330, "sommerfeld_coefficient_with_phonon_enhancement_mJ_per_K2_per_mol_of_formula_units": 4.4, "states_of_both_spins_at_fermi_level_per_eV_per_atom": 0.42, "plasma_energy_eV": 5.0, "root_mean_square_fermi_speed_1e6_m_per_s": 0.55, "coupling_weighted_logarithmic_mean_phonon_energy_meV": 28, "coupling_weighted_root_mean_square_phonon_energy_meV": 36, "lambda_times_mean_square_phonon_energy_meV2": 610, "phonon_energy_below_which_half_of_lambda_lies_meV": 26, "highest_phonon_energy_meV": 70}, "structure": {"origin_choice": 2, "cell": {"a": 3.215, "c": 7.812}, "sites": [["Zr", "2c", 0.25, 0.25, 0.1567], ["Mo", "2c", 0.25, 0.25, 0.5839], ["N", "2c", 0.25, 0.25, 0.8654]], "relaxed_in": "r²SCAN", "starting_structure": "a calculated one from the Alexandria database"}, "ground_state": {"method": "r²SCAN", "program": "dft", "energy_above_hull_meV_per_atom": 27, "magnetic_order": "none"}, "notes_on_the_results": {"notes": ["The anisotropic transition temperature is from equations that let the gap vary over the Fermi surface, and follow the density of states away from the Fermi level. At a quarter of that temperature, the middle 90% of the states at the Fermi level have gaps of 0.20 to 0.40 meV, a spread of 75% of their mean.", "With an eighth of the points on the mesh for the Fermi surface, λ comes out 3% higher, and the transition 0.3 K higher. The full mesh's density of states is within 3% of the converged one. The phonons' own mesh wasn't refined. At q = (0, 0, 0.5), q = (0.5, 0, 0.5) and q = (0.5, 0.5, 0.5) in the reciprocal axes of the cell that is given, where a distortion would double the primitive cell, the phonons are merely interpolated, so an instability there could be missed."]}, "run_times": {"this_property": ["r²SCAN single point, 2 runs (6 atoms): 2 s (100 k-points) and 7 s (1,152 k-points) on 4 vCPUs (Intel Xeon 6975P-C).", "r²SCAN relaxation (6 atoms, 486 k-points, 5 steps): 10 s on 4 vCPUs (Intel Xeon Platinum 8488C).", "r²SCAN DFPT electron–phonon coupling with its ground state, Boltzmann resistivity and Eliashberg equations (6 atoms, 432 k-points, 16-point q-mesh, 8,192-point fine k- and q-mesh): 14 min on 16 vCPUs (AMD EPYC).", "Together these used 3.7 vCPU-hours."]}}